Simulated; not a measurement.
{"formula": "Mg6ZrS8", "space_group": "Fm-3m", "property": "spin–orbit splittings at the band edges", "method": {"name": "r²SCAN with spin–orbit coupling", "program": "dft", "known_error": "In our tests on 11 semiconductors with no atom heavier than tellurium, r²SCAN's split-off energies were typically 5% under the measured ones (in Carrier and Wei, arXiv:cond-mat/0403409), while its gaps are usually too narrow, and its spin splittings have had only one test against measurement (Sakano et al., arXiv:1205.3005)."}, "notes": ["The bands, and so the gap, were made self-consistent with spin–orbit coupling, with no atom moved.", "The crystal has an inversion, which with time reversal keeps every level twofold, so no band's spins are split.", "The remaining notes are on the crystal's structure and ground state.", "The gap in r²SCAN is typically 20 to 30% too narrow, by our tests."], "values": {"r²SCAN_gap_without_the_coupling_eV": 2.4, "r²SCAN_gap_with_the_coupling_eV": 2.36, "valence_top_at": "Γ", "conduction_bottom_at": "X", "valence_split_off_energy_eV": 0.1, "valence_spin_splitting_meV": 0, "valence_spin_splitting_coefficient_α_eV_Å": 0, "conduction_spin_splitting_meV": 0, "conduction_spin_splitting_coefficient_α_eV_Å": 0}, "structure": {"cell": {"a": 10.441}, "sites": [["Mg", "24d", 0, 0.25, 0.25], ["Zr", "4a", 0, 0, 0], ["S", "8c", 0.25, 0.25, 0.25], ["S", "24e", 0.2457, 0, 0]], "relaxed_in": "r²SCAN", "starting_structure": "a calculated one, made by putting other elements into a structure from the Materials Project or the Crystallography Open Database and relaxing it with the learned potential PET-OMat"}, "ground_state": {"method": "r²SCAN", "program": "dft", "energy_above_hull_meV_per_atom": 17, "magnetic_order": "none"}, "notes_on_the_results": {"notes": ["Without the coupling, the valence edge at Γ is a threefold level. With it, the edge there is fourfold, counting spins, and a twofold level lies 105 meV lower, which is the split-off energy.", "Without the coupling, the conduction edge isn't a threefold level that lies clear of the other bands, so it gets no split-off energy."]}, "run_times": {"this_property": ["r²SCAN+SOC single point with band energies (15 atoms, 3×3×3 k-mesh, with a search for the band edges over many further k-points): 6 s on 16 vCPUs (AMD EPYC)."]}}